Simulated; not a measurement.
{"formula": "Dy2W3O12", "space_group": "C2/c", "property": "infrared spectrum", "method": {"name": "r²SCAN, from the harmonic vibrations at Γ and the Born charges", "program": "our DFT code", "known_error": "In our tests of r²SCAN on 200 measured infrared and Raman lines of 41 crystals, half of the frequencies were within 1.6% and nine in ten within 7%, soft ones worst, but no intensity was compared with a measurement; none of those tests used our PAW files with 4f in the core."}, "notes": ["By symmetry, the optical modes are 25Ag + 26Bg, seen in Raman spectra alone; and 24Au + 24Bu, seen in infrared spectra alone.", "Only a few kinds of bond are examined in naming a mode's motion, so it may also stretch others.", "The lines are at their harmonic, transverse frequencies. Stability away from Γ wasn't calculated. Intensities are areas, averaged over directions and for a mole of the formula as it's written. A relative one has the largest as 100, and is null where symmetry forbids the line. Brackets give the direction of the field that is absorbed. Only the main shares of the kinetic energy are given.", "The values leave out spin–orbit coupling.", "The remaining notes are on the crystal's structure and ground state.", "Dy is calculated as trivalent, with its 4f electrons held in the core, so their moment and levels are left out. Its PAW file is pslibrary's, regenerated with an added f projector that was set by agreement with VASP.", "The gap in r²SCAN is usually too narrow, but the 4f levels that are left out, above all Pr's and Tb's, can really lie inside a wide gap, and make the real one narrower still.", "The ground state's values with spin–orbit coupling are our DFT code's without it, plus the changes that VASP finds in r²SCAN, since our DFT code can't add it with our PAW files that hold 4f electrons in the core."], "structure": {"cell": {"a": 7.581, "b": 11.285, "c": 11.287, "beta": 109.21}, "sites": [["Dy", "8f", 0.1658, 0.1232, 0.0922], ["W", "4e", 0, 0.8684, 0.25], ["W", "8f", 0.1467, 0.3913, 0.5534], ["O", "8f", 0.0527, 0.2817, 0.441], ["O", "8f", 0.0613, 0.4625, 0.9217], ["O", "8f", 0.1339, 0.048, 0.458], ["O", "8f", 0.1296, 0.2086, 0.8931], ["O", "8f", 0.1692, 0.0404, 0.7203], ["O", "8f", 0.2239, 0.3172, 0.7017]], "relaxed_in": "r²SCAN", "starting_structure": "a calculated one from the Materials Project"}, "values": {"infrared_active_lines": 48, "strongest_line_cm-1": 663, "its_intensity_km_per_mol": 3218, "total_intensity_km_per_mol": 13816, "highest_polar_longitudinal_frequency_cm-1": 975, "lines": [{"frequency_cm-1": 41, "symmetry": "Au (∥ b)", "relative_intensity": 0, "raman_active": false, "kinetic_energy": "W 51%, Dy 32%, O 17%"}, {"frequency_cm-1": 58, "symmetry": "Bu (⊥ b)", "relative_intensity": 0, "raman_active": false, "kinetic_energy": "W 51%, Dy 30%, O 18%"}, {"frequency_cm-1": 71, "symmetry": "Bg", "relative_intensity": null, "raman_active": true, "kinetic_energy": "W 74%, O 18%"}, {"frequency_cm-1": 77, "symmetry": "Ag", "relative_intensity": null, "raman_active": true, "kinetic_energy": "W 75%"}, {"frequency_cm-1": 81, "symmetry": "Au (∥ b)", "relative_intensity": 0, "raman_active": false, "kinetic_energy": "W 78%, O 19%"}, {"frequency_cm-1": 83, "symmetry": "Bg", "relative_intensity": null, "raman_active": true, "kinetic_energy": "W 65%, O 24%"}, {"frequency_cm-1": 84, "symmetry": "Ag", "relative_intensity": null, "raman_active": true, "kinetic_energy": "W 59%, Dy 26%, O 15%"}, {"frequency_cm-1": 87, "symmetry": "Bu (⊥ b)", "relative_intensity": 0, "raman_active": false, "kinetic_energy": "W 74%, O 16%"}, {"frequency_cm-1": 98, "symmetry": "Au (∥ b)", "relative_intensity": 0, "raman_active": false, "kinetic_energy": "W 79%"}, {"frequency_cm-1": 101, "symmetry": "Bu (⊥ b)", "relative_intensity": 0, "raman_active": false, "kinetic_energy": "W 64%, O 29%"}, {"frequency_cm-1": 106, "symmetry": "Bg", "relative_intensity": null, "raman_active": true, "kinetic_energy": "Dy 74%, W 20%"}, {"frequency_cm-1": 110, "symmetry": "Ag", "relative_intensity": null, "raman_active": true, "kinetic_energy": "Dy 82%"}, {"frequency_cm-1": 118, "symmetry": "Bu (⊥ b)", "relative_intensity": 0, "raman_active": false, "kinetic_energy": "Dy 57%, W 26%, O 17%"}, {"frequency_cm-1": 120, "symmetry": "Bg", "relative_intensity": null, "raman_active": true, "kinetic_energy": "Dy 45%, W 30%, O 25%"}, {"frequency_cm-1": 122, "symmetry": "Au (∥ b)", "relative_intensity": 0, "raman_active": false, "kinetic_energy": "Dy 71%, O 16%"}, {"frequency_cm-1": 128, "symmetry": "Ag", "relative_intensity": null, "raman_active": true, "kinetic_energy": "Dy 55%, W 33%"}, {"frequency_cm-1": 129, "symmetry": "Bg", "relative_intensity": null, "raman_active": true, "kinetic_energy": "Dy 77%, W 17%"}, {"frequency_cm-1": 131, "symmetry": "Au (∥ b)", "relative_intensity": 0, "raman_active": false, "kinetic_energy": "Dy 76%"}, {"frequency_cm-1": 137, "symmetry": "Ag", "relative_intensity": null, "raman_active": true, "kinetic_energy": "W 46%, Dy 39%, O 16%"}, {"frequency_cm-1": 143, "symmetry": "Ag", "relative_intensity": null, "raman_active": true, "kinetic_energy": "Dy 57%, W 22%, O 21%"}, {"frequency_cm-1": 149, "symmetry": "Bg", "relative_intensity": null, "raman_active": true, "kinetic_energy": "W 71%, O 21%"}, {"frequency_cm-1": 156, "symmetry": "Bu (⊥ b)", "relative_intensity": 11, "raman_active": false, "kinetic_energy": "Dy 60%, W 23%, O 18%"}, {"frequency_cm-1": 159, "symmetry": "Bg", "relative_intensity": null, "raman_active": true, "kinetic_energy": "W 52%, Dy 37%"}, {"frequency_cm-1": 160, "symmetry": "Bu (⊥ b)", "relative_intensity": 14, "raman_active": false, "kinetic_energy": "Dy 48%, O 31%, W 22%"}, {"frequency_cm-1": 161, "symmetry": "Au (∥ b)", "relative_intensity": 4, "raman_active": false, "kinetic_energy": "Dy 53%, W 28%, O 19%"}, {"frequency_cm-1": 168, "symmetry": "Ag", "relative_intensity": null, "raman_active": true, "kinetic_energy": "W 59%, O 38%"}, {"frequency_cm-1": 172, "symmetry": "Bg", "relative_intensity": null, "raman_active": true, "kinetic_energy": "O 64%, W 20%, Dy 16%"}, {"frequency_cm-1": 178, "symmetry": "Bu (⊥ b)", "relative_intensity": 3, "raman_active": false, "kinetic_energy": "O 79%, W 19%"}, {"frequency_cm-1": 182, "symmetry": "Bg", "relative_intensity": null, "raman_active": true, "kinetic_energy": "W 48%, O 47%"}, {"frequency_cm-1": 188, "symmetry": "Ag", "relative_intensity": null, "raman_active": true, "kinetic_energy": "O 81%"}, {"frequency_cm-1": 188, "symmetry": "Bu (⊥ b)", "relative_intensity": 0, "raman_active": false, "kinetic_energy": "O 64%, W 20%, Dy 16%"}, {"frequency_cm-1": 205, "symmetry": "Au (∥ b)", "relative_intensity": 0, "raman_active": false, "kinetic_energy": "O 90%"}, {"frequency_cm-1": 208, "symmetry": "Ag", "relative_intensity": null, "raman_active": true, "kinetic_energy": "O 89%"}, {"frequency_cm-1": 220, "symmetry": "Au (∥ b)", "relative_intensity": 0, "raman_active": false, "kinetic_energy": "O 92%"}, {"frequency_cm-1": 226, "symmetry": "Bu (⊥ b)", "relative_intensity": 2, "raman_active": false, "kinetic_energy": "O 94%"}, {"frequency_cm-1": 230, "symmetry": "Bg", "relative_intensity": null, "raman_active": true, "kinetic_energy": "O 86%"}, {"frequency_cm-1": 232, "symmetry": "Au (∥ b)", "relative_intensity": 7, "raman_active": false, "kinetic_energy": "O 83%"}, {"frequency_cm-1": 235, "symmetry": "Bg", "relative_intensity": null, "raman_active": true, "kinetic_energy": "O 94%"}, {"frequency_cm-1": 248, "symmetry": "Ag", "relative_intensity": null, "raman_active": true, "kinetic_energy": "O 82%"}, {"frequency_cm-1": 259, "symmetry": "Bu (⊥ b)", "relative_intensity": 2, "raman_active": false, "kinetic_energy": "O 92%"}, {"frequency_cm-1": 272, "symmetry": "Bg", "relative_intensity": null, "raman_active": true, "kinetic_energy": "O 93%"}, {"frequency_cm-1": 275, "symmetry": "Bu (⊥ b)", "relative_intensity": 3, "raman_active": false, "kinetic_energy": "O 92%"}, {"frequency_cm-1": 276, "symmetry": "Au (∥ b)", "relative_intensity": 11, "raman_active": false, "kinetic_energy": "O 94%"}, {"frequency_cm-1": 276, "symmetry": "Bg", "relative_intensity": null, "raman_active": true, "kinetic_energy": "O 94%"}, {"frequency_cm-1": 278, "symmetry": "Ag", "relative_intensity": null, "raman_active": true, "kinetic_energy": "O 92%"}, {"frequency_cm-1": 296, "symmetry": "Ag", "relative_intensity": null, "raman_active": true, "kinetic_energy": "O 97%"}, {"frequency_cm-1": 301, "symmetry": "Bg", "relative_intensity": null, "raman_active": true, "kinetic_energy": "O 87%"}, {"frequency_cm-1": 301, "symmetry": "Au (∥ b)", "relative_intensity": 5, "raman_active": false, "kinetic_energy": "O 97%"}, {"frequency_cm-1": 313, "symmetry": "Bu (⊥ b)", "relative_intensity": 8, "raman_active": false, "kinetic_energy": "O 95%"}, {"frequency_cm-1": 326, "symmetry": "Bu (⊥ b)", "relative_intensity": 10, "raman_active": false, "kinetic_energy": "O 94%"}, {"frequency_cm-1": 331, "symmetry": "Au (∥ b)", "relative_intensity": 0, "raman_active": false, "kinetic_energy": "O 96%"}, {"frequency_cm-1": 336, "symmetry": "Ag", "relative_intensity": null, "raman_active": true, "kinetic_energy": "O 87%"}, {"frequency_cm-1": 352, "symmetry": "Au (∥ b)", "relative_intensity": 4, "raman_active": false, "kinetic_energy": "O 92%"}, {"frequency_cm-1": 352, "symmetry": "Bg", "relative_intensity": null, "raman_active": true, "kinetic_energy": "O 90%"}, {"frequency_cm-1": 352, "symmetry": "Ag", "relative_intensity": null, "raman_active": true, "kinetic_energy": "O 93%"}, {"frequency_cm-1": 361, "symmetry": "Au (∥ b)", "relative_intensity": 2, "raman_active": false, "kinetic_energy": "O 99%"}, {"frequency_cm-1": 364, "symmetry": "Bg", "relative_intensity": null, "raman_active": true, "kinetic_energy": "O 91%"}, {"frequency_cm-1": 371, "symmetry": "Bu (⊥ b)", "relative_intensity": 5, "raman_active": false, "kinetic_energy": "O 93%"}, {"frequency_cm-1": 380, "symmetry": "Ag", "relative_intensity": null, "raman_active": true, "kinetic_energy": "O 97%"}, {"frequency_cm-1": 385, "symmetry": "Bu (⊥ b)", "relative_intensity": 8, "raman_active": false, "kinetic_energy": "O 98%"}, {"frequency_cm-1": 391, "symmetry": "Bg", "relative_intensity": null, "raman_active": true, "kinetic_energy": "O 95%"}, {"frequency_cm-1": 394, "symmetry": "Au (∥ b)", "relative_intensity": 0, "raman_active": false, "kinetic_energy": "O 98%"}, {"frequency_cm-1": 404, "symmetry": "Bu (⊥ b)", "relative_intensity": 0, "raman_active": false, "kinetic_energy": "O 96%"}, {"frequency_cm-1": 404, "symmetry": "Ag", "relative_intensity": null, "raman_active": true, "kinetic_energy": "O 97%"}, {"frequency_cm-1": 412, "symmetry": "Bg", "relative_intensity": null, "raman_active": true, "kinetic_energy": "O 96%"}, {"frequency_cm-1": 415, "symmetry": "Ag", "relative_intensity": null, "raman_active": true, "kinetic_energy": "O 99%"}, {"frequency_cm-1": 415, "symmetry": "Bg", "relative_intensity": null, "raman_active": true, "kinetic_energy": "O 99%"}, {"frequency_cm-1": 422, "symmetry": "Ag", "relative_intensity": null, "raman_active": true, "kinetic_energy": "O 98%"}, {"frequency_cm-1": 422, "symmetry": "Bu (⊥ b)", "relative_intensity": 0, "raman_active": false, "kinetic_energy": "O 97%"}, {"frequency_cm-1": 424, "symmetry": "Au (∥ b)", "relative_intensity": 8, "raman_active": false, "kinetic_energy": "O 95%"}, {"frequency_cm-1": 433, "symmetry": "Au (∥ b)", "relative_intensity": 1, "raman_active": false, "kinetic_energy": "O 97%"}, {"frequency_cm-1": 470, "symmetry": "Bu (⊥ b)", "relative_intensity": 4, "raman_active": false, "kinetic_energy": "O 94%"}, {"frequency_cm-1": 486, "symmetry": "Au (∥ b)", "relative_intensity": 7, "raman_active": false, "kinetic_energy": "O 96%"}, {"frequency_cm-1": 539, "symmetry": "Bg", "relative_intensity": null, "raman_active": true, "kinetic_energy": "O 100%"}, {"frequency_cm-1": 541, "symmetry": "Ag", "relative_intensity": null, "raman_active": true, "kinetic_energy": "O 100%"}, {"frequency_cm-1": 662, "symmetry": "Au (∥ b)", "relative_intensity": 0, "raman_active": false, "kinetic_energy": "O 87%", "motion": "stretches W–O"}, {"frequency_cm-1": 663, "symmetry": "Bu (⊥ b)", "relative_intensity": 100, "raman_active": false, "kinetic_energy": "O 87%", "motion": "stretches W–O"}, {"frequency_cm-1": 737, "symmetry": "Bu (⊥ b)", "relative_intensity": 40, "raman_active": false, "kinetic_energy": "O 87%", "motion": "stretches W–O"}, {"frequency_cm-1": 737, "symmetry": "Bg", "relative_intensity": null, "raman_active": true, "kinetic_energy": "O 95%", "motion": "stretches W–O"}, {"frequency_cm-1": 740, "symmetry": "Ag", "relative_intensity": null, "raman_active": true, "kinetic_energy": "O 95%", "motion": "stretches W–O"}, {"frequency_cm-1": 743, "symmetry": "Au (∥ b)", "relative_intensity": 29, "raman_active": false, "kinetic_energy": "O 93%", "motion": "stretches W–O"}, {"frequency_cm-1": 757, "symmetry": "Ag", "relative_intensity": null, "raman_active": true, "kinetic_energy": "O 93%", "motion": "stretches W–O"}, {"frequency_cm-1": 758, "symmetry": "Bu (⊥ b)", "relative_intensity": 21, "raman_active": false, "kinetic_energy": "O 93%", "motion": "stretches W–O"}, {"frequency_cm-1": 766, "symmetry": "Bg", "relative_intensity": null, "raman_active": true, "kinetic_energy": "O 92%", "motion": "stretches W–O"}, {"frequency_cm-1": 785, "symmetry": "Au (∥ b)", "relative_intensity": 35, "raman_active": false, "kinetic_energy": "O 91%", "motion": "stretches W–O"}, {"frequency_cm-1": 799, "symmetry": "Bg", "relative_intensity": null, "raman_active": true, "kinetic_energy": "O 90%", "motion": "stretches W–O"}, {"frequency_cm-1": 812, "symmetry": "Ag", "relative_intensity": null, "raman_active": true, "kinetic_energy": "O 91%", "motion": "stretches W–O"}, {"frequency_cm-1": 826, "symmetry": "Bu (⊥ b)", "relative_intensity": 43, "raman_active": false, "kinetic_energy": "O 91%", "motion": "stretches W–O"}, {"frequency_cm-1": 832, "symmetry": "Ag", "relative_intensity": null, "raman_active": true, "kinetic_energy": "O 91%", "motion": "stretches W–O"}, {"frequency_cm-1": 851, "symmetry": "Bg", "relative_intensity": null, "raman_active": true, "kinetic_energy": "O 89%", "motion": "stretches W–O"}, {"frequency_cm-1": 866, "symmetry": "Bu (⊥ b)", "relative_intensity": 21, "raman_active": false, "kinetic_energy": "O 90%", "motion": "stretches W–O"}, {"frequency_cm-1": 881, "symmetry": "Au (∥ b)", "relative_intensity": 0, "raman_active": false, "kinetic_energy": "O 93%", "motion": "stretches W–O"}, {"frequency_cm-1": 908, "symmetry": "Bg", "relative_intensity": null, "raman_active": true, "kinetic_energy": "O 91%", "motion": "stretches W–O"}, {"frequency_cm-1": 934, "symmetry": "Bg", "relative_intensity": null, "raman_active": true, "kinetic_energy": "O 96%", "motion": "stretches W–O"}, {"frequency_cm-1": 939, "symmetry": "Ag", "relative_intensity": null, "raman_active": true, "kinetic_energy": "O 96%", "motion": "stretches W–O"}, {"frequency_cm-1": 941, "symmetry": "Bu (⊥ b)", "relative_intensity": 1, "raman_active": false, "kinetic_energy": "O 97%", "motion": "stretches W–O"}, {"frequency_cm-1": 943, "symmetry": "Au (∥ b)", "relative_intensity": 13, "raman_active": false, "kinetic_energy": "O 95%", "motion": "stretches W–O"}, {"frequency_cm-1": 952, "symmetry": "Au (∥ b)", "relative_intensity": 5, "raman_active": false, "kinetic_energy": "O 98%", "motion": "stretches W–O"}, {"frequency_cm-1": 957, "symmetry": "Ag", "relative_intensity": null, "raman_active": true, "kinetic_energy": "O 99%", "motion": "stretches W–O"}]}, "ground_state": {"method": "r²SCAN", "program": "our DFT code", "energy_above_hull_meV_per_atom": 0, "magnetic_order_without_4f_moments": "none"}, "notes_on_the_results": {"notes": ["The Born charges, as means over directions and each element's atoms, are 4.49 for Dy, 4.99 for W and −2.00 for O. A line's dipole needn't follow from the mean Born charges, since their principal values run from −3.97 to −0.68 for O."]}, "run_times": {"this_property": ["Our DFT code, r²SCAN DFPT Γ-point phonons, permittivity and Born charges with their ground state (34 atoms, 24 k-points): 23 min on 16 vCPUs (AMD EPYC)."]}}